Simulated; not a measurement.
{"material": "amorphous Y₀.₆In₀.₄O₁.₅ on 4H-SiC", "family": "amorphous insulators on GaN and silicon carbide", "design": {"channel": "4H-SiC", "host": "Y", "guest": "In", "share": 0.4, "nitrogen": 0}, "what": "one periodic stack of partly crystallised Y₀.₆In₀.₄O₁.₅ and 4H-SiC(0001), with two interfaces", "formula": "In16Y24C120H24O72Si120", "method": "Quenched from the melt with the learned potential PET-MAD, and partly relaxed in r²SCAN with the channel's inner planes held. The barriers use this stack's line-up, HSE06 edges for the channel, and dielectric-dependent PBE0 edges for the vibrating glass. The channel is two mirrored halves, whose backs are capped with hydrogen and face each other across a gap.", "check_against_measurements": {"summary": "Barriers for holes were compared with 18 photoemission values from three groups, mostly of simple oxides on GaN. A change of insulator within one group's values was 0.63 eV off, against 1.03 eV for predicting no change, but among the metal oxides alone it was hardly better than predicting no change. Barriers for electrons failed the same check (1.6 eV off, no better than no change), and oxynitrides, the interface's own dipole and the other properties are unchecked.", "properties": {"barrier for holes": {"bar": "missed, with an error in a change of 0.63 eV, where 0.5 was allowed and predicting no change gives 1.03", "least_change_taken_as_resolved": "0.65 eV"}}, "failed": {"barrier for electrons": "an error in a change of 1.63 eV, against a bar of 0.50 and 1.60 for predicting no change"}}, "known_limit": "Against 12 measured cases on GaN and SiC, ten of this method's conduction edges were within about 0.8 eV, as often high as low. MgO's was about 3 eV too low, and that of an oxide of Al and Ti 1.5 eV too high. So a change in the barrier for electrons between insulators was no better than predicting none.", "caveats": ["By our own rule, a cell is partly crystallised if its cations' strongest Bragg peak is over half a perfect crystal's. Glassy ones have 0.15 to 0.4 of it, and some lie between.", "The hybrid's gaps of these glasses can miss those of real films by about 2 eV either way. Silica's is 9.9 eV against a measured 8.9 (Afanas'ev and Stesmans, 2000), and MgO's barriers on GaN are 2.3 eV for holes and 0.1 for electrons, against a measured 1.2 and 2.8 (Supardan and colleagues, 2019)."], "quench_ps": 13.8, "partly_crystallised": true, "strongest_bragg_peak_of_the_cations": 0.655, "barriers_ev": {"electrons": -0.396, "holes": 1.488}, "r2scan_gap_at_one_k_point_ev": 0.024, "largest_force_left_ev_angstrom": 0.068, "structure_from_learned_potential": {"lattice_angstrom": [[9.228, 5.328, 0.0], [-9.228, 5.328, 0.0], [0.0, 0.0, 46.833]], "sites_fractional": [["Si", 0.0029, 0.5041, 0.5849], ["Si", 0.1679, 0.8376, 0.5865], ["Si", 0.999, 0.0008, 0.5862], ["Si", 0.1691, 0.3321, 0.5861], ["Si", 0.3318, 0.67, 0.5839], ["Si", 0.3338, 0.1685, 0.5856], ["Si", 0.5007, 0.5013, 0.5856], ["Si", 0.6619, 0.8327, 0.5863], ["Si", 0.5039, 0.0062, 0.5876], ["Si", 0.6694, 0.337, 0.5861], ["Si", 0.8332, 0.6705, 0.5869], ["Si", 0.836, 0.1696, 0.586], ["C", 0.1658, 0.6703, 0.5711], ["C", 0.336, 0.0028, 0.5725], ["C", 0.1661, 0.166, 0.5717], ["C", 0.3336, 0.5008, 0.5719], ["C", 0.5002, 0.8378, 0.5719], ["C", 0.5019, 0.335, 0.5719], ["C", 0.6669, 0.6685, 0.5722], ["C", 0.8318, 0.0002, 0.5726], ["C", 0.6698, 0.1707, 0.5724], ["C", 0.8348, 0.504, 0.5724], ["C", 0.9996, 0.8351, 0.5724], ["C", 0.0031, 0.3358, 0.5722], ["Si", 0.1663, 0.6675, 0.5314], ["Si", 0.334, 0.0003, 0.5322], ["Si", 0.1663, 0.1663, 0.5317], ["Si", 0.3333, 0.4997, 0.5317], ["Si", 0.5004, 0.8347, 0.5318], ["Si", 0.5004, 0.3335, 0.5318], ["Si", 0.6668, 0.6671, 0.5319], ["Si", 0.8328, 0.9998, 0.5321], ["Si", 0.6669, 0.1671, 0.5321], ["Si", 0.8334, 0.5008, 0.5319], ["Si", 0.9998, 0.8335, 0.5321], ["Si", 0.0006, 0.3336, 0.5319], ["C", 0.1667, 0.5, 0.5181], ["C", 0.3333, 0.8333, 0.5181], ["C", 0.1667, 1.0, 0.5181], ["C", 0.3333, 0.3333, 0.5181], ["C", 0.5, 0.6667, 0.5181], ["C", 0.5, 0.1667, 0.5181], ["C", 0.6667, 0.5, 0.5181], ["C", 0.8333, 0.8333, 0.5181], ["C", 0.6667, 1.0, 0.5181], ["C", 0.8333, 0.3333, 0.5181], ["C", 0.0, 0.6667, 0.5181], ["C", 0.0, 0.1667, 0.5181], ["Si", 0.1667, 0.5, 0.4776], ["Si", 0.3333, 0.8333, 0.4776], ["Si", 0.1667, 1.0, 0.4776], ["Si", 0.3333, 0.3333, 0.4776], ["Si", 0.5, 0.6667, 0.4776], ["Si", 0.5, 0.1667, 0.4776], ["Si", 0.6667, 0.5, 0.4776], ["Si", 0.8333, 0.8333, 0.4776], ["Si", 0.6667, 1.0, 0.4776], ["Si", 0.8333, 0.3333, 0.4776], ["Si", 0.0, 0.6667, 0.4776], ["Si", 0.0, 0.1667, 0.4776], ["C", 0.1667, 0.6667, 0.4642], ["C", 0.3333, 0.0, 0.4642], ["C", 0.1667, 0.1667, 0.4642], ["C", 0.3333, 0.5, 0.4642], ["C", 0.5, 0.8333, 0.4642], ["C", 0.5, 0.3333, 0.4642], ["C", 0.6667, 0.6667, 0.4642], ["C", 0.8333, 0.0, 0.4642], ["C", 0.6667, 0.1667, 0.4642], ["C", 0.8333, 0.5, 0.4642], ["C", 0.0, 0.8333, 0.4642], ["C", 0.0, 0.3333, 0.4642], ["Si", 0.1667, 0.6667, 0.4238], ["Si", 0.3333, 0.0, 0.4238], ["Si", 0.1667, 0.1667, 0.4238], ["Si", 0.3333, 0.5, 0.4238], ["Si", 0.5, 0.8333, 0.4238], ["Si", 0.5, 0.3333, 0.4238], ["Si", 0.6667, 0.6667, 0.4238], ["Si", 0.8333, 0.0, 0.4238], ["Si", 0.6667, 0.1667, 0.4238], ["Si", 0.8333, 0.5, 0.4238], ["Si", 0.0, 0.8333, 0.4238], ["Si", 0.0, 0.3333, 0.4238], ["C", 1.0, 0.5, 0.4105], ["C", 0.1667, 0.8333, 0.4105], ["C", 0.0, 0.0, 0.4105], ["C", 0.1667, 0.3333, 0.4105], ["C", 0.3333, 0.6667, 0.4105], ["C", 0.3333, 0.1667, 0.4105], ["C", 0.5, 0.5, 0.4105], ["C", 0.6667, 0.8333, 0.4105], ["C", 0.5, 1.0, 0.4105], ["C", 0.6667, 0.3333, 0.4105], ["C", 0.8333, 0.6667, 0.4105], ["C", 0.8333, 0.1667, 0.4105], ["Si", 1.0, 0.5, 0.3701], ["Si", 0.1667, 0.8333, 0.3701], ["Si", 0.0, 0.0, 0.3701], ["Si", 0.1667, 0.3333, 0.3701], ["Si", 0.3333, 0.6667, 0.3701], ["Si", 0.3333, 0.1667, 0.3701], ["Si", 0.5, 0.5, 0.3701], ["Si", 0.6667, 0.8333, 0.3701], ["Si", 0.5, 1.0, 0.3701], ["Si", 0.6667, 0.3333, 0.3701], ["Si", 0.8333, 0.6667, 0.3701], ["Si", 0.8333, 0.1667, 0.3701], ["C", 0.1667, 0.6667, 0.3566], ["C", 0.3333, 0.0, 0.3566], ["C", 0.1667, 0.1667, 0.3566], ["C", 0.3333, 0.5, 0.3566], ["C", 0.5, 0.8333, 0.3566], ["C", 0.5, 0.3333, 0.3566], ["C", 0.6667, 0.6667, 0.3566], ["C", 0.8333, 0.0, 0.3566], ["C", 0.6667, 0.1667, 0.3566], ["C", 0.8333, 0.5, 0.3566], ["C", 0.0, 0.8333, 0.3566], ["C", 0.0, 0.3333, 0.3566], ["H", 0.1667, 0.6667, 0.3338], ["H", 0.3333, 0.0, 0.3338], ["H", 0.1667, 0.1667, 0.3338], ["H", 0.3333, 0.5, 0.3338], ["H", 0.5, 0.8333, 0.3338], ["H", 0.5, 0.3333, 0.3338], ["H", 0.6667, 0.6667, 0.3338], ["H", 0.8333, 0.0, 0.3338], ["H", 0.6667, 0.1667, 0.3338], ["H", 0.8333, 0.5, 0.3338], ["H", 0.0, 0.8333, 0.3338], ["H", 0.0, 0.3333, 0.3338], ["Si", 0.0033, 0.5024, 0.9981], ["Si", 0.1696, 0.8363, 0.9992], ["Si", 0.0025, 0.0003, 0.9981], ["Si", 0.1665, 0.327, 0.9991], ["Si", 0.3314, 0.6675, 0.0007], ["Si", 0.3354, 0.1665, 0.9988], ["Si", 0.4997, 0.5004, 0.0084], ["Si", 0.6663, 0.837, 0.9996], ["Si", 0.5, 0.0001, 0.998], ["Si", 0.67, 0.3351, 0.9971], ["Si", 0.8355, 0.6666, 0.0008], ["Si", 0.8346, 0.1671, 0.9968], ["C", 0.1661, 0.6676, 0.0138], ["C", 0.3356, 0.0021, 0.0132], ["C", 0.1679, 0.1644, 0.0134], ["C", 0.3314, 0.4982, 0.0138], ["C", 0.4996, 0.8334, 0.0137], ["C", 0.503, 0.3343, 0.0132], ["C", 0.6673, 0.6685, 0.0137], ["C", 0.8355, 0.0014, 0.0125], ["C", 0.6681, 0.1684, 0.0119], ["C", 0.8348, 0.4991, 0.0129], ["C", 0.0007, 0.8345, 0.0134], ["C", 0.002, 0.334, 0.0121], ["Si", 0.1661, 0.6671, 0.0535], ["Si", 0.3335, 0.0, 0.0531], ["Si", 0.166, 0.1653, 0.0533], ["Si", 0.3319, 0.4995, 0.0546], ["Si", 0.5, 0.8344, 0.0535], ["Si", 0.5008, 0.3323, 0.0542], ["Si", 0.6676, 0.668, 0.0546], ["Si", 0.834, 0.0012, 0.0529], ["Si", 0.6674, 0.1671, 0.0524], ["Si", 0.8343, 0.4992, 0.0531], ["Si", 0.0008, 0.8341, 0.0533], ["Si", 0.9996, 0.333, 0.0527], ["C", 0.1667, 0.5, 0.0671], ["C", 0.3333, 0.8333, 0.0671], ["C", 0.1667, 1.0, 0.0671], ["C", 0.3333, 0.3333, 0.0671], ["C", 0.5, 0.6667, 0.0671], ["C", 0.5, 0.1667, 0.0671], ["C", 0.6667, 0.5, 0.0671], ["C", 0.8333, 0.8333, 0.0671], ["C", 0.6667, 1.0, 0.0671], ["C", 0.8333, 0.3333, 0.0671], ["C", 0.0, 0.6667, 0.0671], ["C", 0.0, 0.1667, 0.0671], ["Si", 0.1667, 0.5, 0.1075], ["Si", 0.3333, 0.8333, 0.1075], ["Si", 0.1667, 1.0, 0.1075], ["Si", 0.3333, 0.3333, 0.1075], ["Si", 0.5, 0.6667, 0.1075], ["Si", 0.5, 0.1667, 0.1075], ["Si", 0.6667, 0.5, 0.1075], ["Si", 0.8333, 0.8333, 0.1075], ["Si", 0.6667, 1.0, 0.1075], ["Si", 0.8333, 0.3333, 0.1075], ["Si", 0.0, 0.6667, 0.1075], ["Si", 0.0, 0.1667, 0.1075], ["C", 0.1667, 0.6667, 0.121], ["C", 0.3333, 0.0, 0.121], ["C", 0.1667, 0.1667, 0.121], ["C", 0.3333, 0.5, 0.121], ["C", 0.5, 0.8333, 0.121], ["C", 0.5, 0.3333, 0.121], ["C", 0.6667, 0.6667, 0.121], ["C", 0.8333, 0.0, 0.121], ["C", 0.6667, 0.1667, 0.121], ["C", 0.8333, 0.5, 0.121], ["C", 0.0, 0.8333, 0.121], ["C", 0.0, 0.3333, 0.121], ["Si", 0.1667, 0.6667, 0.1613], ["Si", 0.3333, 0.0, 0.1613], ["Si", 0.1667, 0.1667, 0.1613], ["Si", 0.3333, 0.5, 0.1613], ["Si", 0.5, 0.8333, 0.1613], ["Si", 0.5, 0.3333, 0.1613], ["Si", 0.6667, 0.6667, 0.1613], ["Si", 0.8333, 0.0, 0.1613], ["Si", 0.6667, 0.1667, 0.1613], ["Si", 0.8333, 0.5, 0.1613], ["Si", 0.0, 0.8333, 0.1613], ["Si", 0.0, 0.3333, 0.1613], ["C", 1.0, 0.5, 0.1746], ["C", 0.1667, 0.8333, 0.1746], ["C", 0.0, 0.0, 0.1746], ["C", 0.1667, 0.3333, 0.1746], ["C", 0.3333, 0.6667, 0.1746], ["C", 0.3333, 0.1667, 0.1746], ["C", 0.5, 0.5, 0.1746], ["C", 0.6667, 0.8333, 0.1746], ["C", 0.5, 1.0, 0.1746], ["C", 0.6667, 0.3333, 0.1746], ["C", 0.8333, 0.6667, 0.1746], ["C", 0.8333, 0.1667, 0.1746], ["Si", 1.0, 0.5, 0.215], ["Si", 0.1667, 0.8333, 0.215], ["Si", 0.0, 0.0, 0.215], ["Si", 0.1667, 0.3333, 0.215], ["Si", 0.3333, 0.6667, 0.215], ["Si", 0.3333, 0.1667, 0.215], ["Si", 0.5, 0.5, 0.215], ["Si", 0.6667, 0.8333, 0.215], ["Si", 0.5, 1.0, 0.215], ["Si", 0.6667, 0.3333, 0.215], ["Si", 0.8333, 0.6667, 0.215], ["Si", 0.8333, 0.1667, 0.215], ["C", 0.1667, 0.6667, 0.2285], ["C", 0.3333, 0.0, 0.2285], ["C", 0.1667, 0.1667, 0.2285], ["C", 0.3333, 0.5, 0.2285], ["C", 0.5, 0.8333, 0.2285], ["C", 0.5, 0.3333, 0.2285], ["C", 0.6667, 0.6667, 0.2285], ["C", 0.8333, 0.0, 0.2285], ["C", 0.6667, 0.1667, 0.2285], ["C", 0.8333, 0.5, 0.2285], ["C", 0.0, 0.8333, 0.2285], ["C", 0.0, 0.3333, 0.2285], ["H", 0.1667, 0.6667, 0.2514], ["H", 0.3333, 0.0, 0.2514], ["H", 0.1667, 0.1667, 0.2514], ["H", 0.3333, 0.5, 0.2514], ["H", 0.5, 0.8333, 0.2514], ["H", 0.5, 0.3333, 0.2514], ["H", 0.6667, 0.6667, 0.2514], ["H", 0.8333, 0.0, 0.2514], ["H", 0.6667, 0.1667, 0.2514], ["H", 0.8333, 0.5, 0.2514], ["H", 0.0, 0.8333, 0.2514], ["H", 0.0, 0.3333, 0.2514], ["O", 0.8423, 0.3259, 0.6679], ["O", 0.2515, 0.3559, 0.9074], ["In", 0.4916, 0.2452, 0.8688], ["In", 0.8526, 0.5205, 0.6476], ["O", 0.8412, 0.7379, 0.8448], ["In", 0.2695, 0.8431, 0.7651], ["O", 0.1791, 0.3241, 0.9648], ["Y", 0.7748, 0.3551, 0.711], ["O", 0.4285, 0.6157, 0.7228], ["O", 0.6545, 0.8128, 0.7932], ["O", 0.844, 0.6586, 0.7289], ["Y", 0.222, 0.4499, 0.7044], ["O", 0.2745, 0.4904, 0.7778], ["O", 0.0063, 0.5073, 0.6201], ["O", 0.0008, 0.9549, 0.6862], ["O", 0.8377, 0.1683, 0.9624], ["O", 0.8454, 0.1764, 0.6209], ["O", 0.3332, 0.1782, 0.62], ["O", 0.8242, 0.4879, 0.9156], ["Y", 0.1984, 0.6978, 0.8656], ["O", 0.4189, 0.8166, 0.6718], ["O", 0.5545, 0.3016, 0.7389], ["O", 0.0095, 0.5102, 0.9632], ["O", 0.2232, 0.4887, 0.8569], ["O", 0.0848, 0.2436, 0.681], ["In", 0.4194, 0.1115, 0.7145], ["O", 0.822, 0.7384, 0.9139], ["In", 0.2396, 0.4013, 0.8186], ["In", 0.4687, 0.6774, 0.7665], ["Y", 0.6512, 0.5286, 0.9344], ["O", 0.0101, 0.0065, 0.9631], ["O", 0.4705, 0.4756, 0.8216], ["O", 0.6493, 0.821, 0.621], ["In", 0.2244, 0.7394, 0.6502], ["O", 0.8291, 0.6731, 0.6222], ["O", 0.6724, 0.9934, 0.9122], ["O", 0.4069, 0.9012, 0.8527], ["Y", 0.8155, 0.8534, 0.6523], ["Y", 0.5601, 0.3774, 0.7868], ["O", 0.0759, 0.7749, 0.8917], ["O", 0.4518, 0.8505, 0.7493], ["Y", 0.5914, 0.5468, 0.7116], ["Y", 0.4291, 0.5517, 0.8851], ["O", 0.0931, 0.6414, 0.7764], ["In", 0.8335, 0.6045, 0.8784], ["In", 0.0794, 0.2676, 0.8768], ["O", 0.9574, 0.5461, 0.8498], ["O", 0.2961, 0.1179, 0.8885], ["In", 0.0265, 0.3483, 0.6467], ["Y", 0.6262, 0.984, 0.866], ["In", 0.3642, 0.9824, 0.8158], ["Y", 0.0011, 0.6973, 0.9358], ["Y", 0.9296, 0.092, 0.7137], ["Y", 0.8303, 0.9354, 0.9304], ["Y", 0.8158, 0.3245, 0.8333], ["Y", 0.4988, 0.3353, 0.6505], ["In", 0.0527, 0.4217, 0.7675], ["O", 0.5759, 0.7563, 0.8642], ["Y", 0.5649, 0.866, 0.7068], ["O", 0.1668, 0.8432, 0.6208], ["In", 0.6748, 0.1062, 0.6526], ["O", 0.168, 0.3178, 0.621], ["O", 0.4967, 0.9872, 0.9641], ["O", 0.7561, 0.8974, 0.7328], ["O", 0.2256, 0.9293, 0.7287], ["O", 0.9946, 0.3984, 0.7249], ["O", 0.1653, 0.8362, 0.9651], ["O", 0.979, 0.3351, 0.9055], ["O", 0.3202, 0.6515, 0.9667], ["O", 0.8245, 0.6642, 0.9666], ["O", 0.6111, 0.1174, 0.7013], ["In", 0.0304, 0.7982, 0.7068], ["O", 0.0278, 0.6737, 0.6735], ["O", 0.5142, 0.0204, 0.6221], ["O", 0.5072, 0.614, 0.9278], ["O", 0.325, 0.6715, 0.618], ["O", 0.9958, 0.1829, 0.7592], ["O", 0.6659, 0.3449, 0.9627], ["O", 0.3488, 0.1452, 0.6769], ["O", 0.0062, 0.3384, 0.8086], ["O", 0.0107, 0.0628, 0.8996], ["O", 0.1132, 0.178, 0.8379], ["O", 0.151, 0.8522, 0.8345], ["Y", 0.9296, 0.0826, 0.8014], ["O", 0.7698, 0.0131, 0.6768], ["Y", 0.162, 0.1253, 0.6538], ["Y", 0.0917, 0.9605, 0.867], ["O", 0.349, 0.1827, 0.965], ["O", 0.2013, 0.5373, 0.6665], ["O", 0.6647, 0.8334, 0.9654], ["O", 0.7861, 0.0996, 0.8332], ["O", 0.6746, 0.3468, 0.6213], ["Y", 0.9665, 0.6868, 0.8095], ["In", 0.7951, 0.7747, 0.7608], ["In", 0.6405, 0.6937, 0.8287], ["O", 0.9523, 0.8778, 0.7909], ["O", 0.6876, 0.4529, 0.6807], ["O", 0.4982, 0.2073, 0.8246], ["O", 0.7727, 0.4545, 0.8009], ["O", 0.2929, 0.6707, 0.906], ["O", 0.5828, 0.4586, 0.8851], ["Y", 0.1691, 0.4764, 0.9348], ["O", 0.4986, 0.4992, 0.6203], ["Y", 0.4468, 0.6304, 0.6507], ["O", 0.4035, 0.4353, 0.6794], ["Y", 0.7689, 0.2563, 0.9252], ["Y", 0.4776, 0.8128, 0.9366], ["Y", 0.2061, 0.1634, 0.9317], ["O", 0.5978, 0.5715, 0.7622], ["O", 0.6739, 0.2229, 0.8761], ["O", 0.6382, 0.7157, 0.68], ["O", 0.9943, 0.9978, 0.6211]]}, "structure_after_r2scan": {"lattice_angstrom": [[9.228, 5.328, 0.0], [-9.228, 5.328, 0.0], [0.0, 0.0, 46.833]], "sites_fractional": [["Si", 0.0022, 0.5022, 0.5852], ["Si", 0.1681, 0.8363, 0.5867], ["Si", 0.9988, 0.9997, 0.5865], ["Si", 0.1685, 0.3316, 0.5863], ["Si", 0.3316, 0.6688, 0.5842], ["Si", 0.3329, 0.1675, 0.5856], ["Si", 0.5006, 0.5002, 0.5857], ["Si", 0.6623, 0.8319, 0.5865], ["Si", 0.5037, 0.0054, 0.5875], ["Si", 0.6689, 0.3358, 0.5859], ["Si", 0.8332, 0.6688, 0.5869], ["Si", 0.835, 0.1679, 0.5862], ["C", 0.1645, 0.6679, 0.5712], ["C", 0.3342, 0.0005, 0.5724], ["C", 0.1643, 0.1642, 0.5717], ["C", 0.3326, 0.499, 0.5718], ["C", 0.4988, 0.8356, 0.5718], ["C", 0.5002, 0.3328, 0.5718], ["C", 0.6659, 0.6664, 0.5721], ["C", 0.8305, 0.9982, 0.5725], ["C", 0.6682, 0.1684, 0.5722], ["C", 0.8338, 0.5019, 0.5723], ["C", 0.9987, 0.8332, 0.5724], ["C", 0.0013, 0.3334, 0.5722], ["Si", 0.1665, 0.6676, 0.5315], ["Si", 0.3342, 0.0004, 0.5321], ["Si", 0.1665, 0.1664, 0.5318], ["Si", 0.3335, 0.4999, 0.5318], ["Si", 0.5007, 0.8349, 0.5319], ["Si", 0.5005, 0.3336, 0.5318], ["Si", 0.6672, 0.6673, 0.532], ["Si", 0.8332, 0.9999, 0.5321], ["Si", 0.6673, 0.1672, 0.532], ["Si", 0.8338, 0.501, 0.5319], ["Si", 0.0002, 0.8337, 0.5321], ["Si", 0.0008, 0.3337, 0.5319], ["C", 0.1667, 0.5, 0.5181], ["C", 0.3333, 0.8333, 0.5181], ["C", 0.1667, 1.0, 0.5181], ["C", 0.3333, 0.3333, 0.5181], ["C", 0.5, 0.6667, 0.5181], ["C", 0.5, 0.1667, 0.5181], ["C", 0.6667, 0.5, 0.5181], ["C", 0.8333, 0.8333, 0.5181], ["C", 0.6667, 1.0, 0.5181], ["C", 0.8333, 0.3333, 0.5181], ["C", 0.0, 0.6667, 0.5181], ["C", 0.0, 0.1667, 0.5181], ["Si", 0.1667, 0.5, 0.4776], ["Si", 0.3333, 0.8333, 0.4776], ["Si", 0.1667, 1.0, 0.4776], ["Si", 0.3333, 0.3333, 0.4776], ["Si", 0.5, 0.6667, 0.4776], ["Si", 0.5, 0.1667, 0.4776], ["Si", 0.6667, 0.5, 0.4776], ["Si", 0.8333, 0.8333, 0.4776], ["Si", 0.6667, 1.0, 0.4776], ["Si", 0.8333, 0.3333, 0.4776], ["Si", 0.0, 0.6667, 0.4776], ["Si", 0.0, 0.1667, 0.4776], ["C", 0.1667, 0.6667, 0.4642], ["C", 0.3333, 0.0, 0.4642], ["C", 0.1667, 0.1667, 0.4642], ["C", 0.3333, 0.5, 0.4642], ["C", 0.5, 0.8333, 0.4642], ["C", 0.5, 0.3333, 0.4642], ["C", 0.6667, 0.6667, 0.4642], ["C", 0.8333, 0.0, 0.4642], ["C", 0.6667, 0.1667, 0.4642], ["C", 0.8333, 0.5, 0.4642], ["C", 0.0, 0.8333, 0.4642], ["C", 0.0, 0.3333, 0.4642], ["Si", 0.1667, 0.6667, 0.4238], ["Si", 0.3333, 0.0, 0.4238], ["Si", 0.1667, 0.1667, 0.4238], ["Si", 0.3333, 0.5, 0.4238], ["Si", 0.5, 0.8333, 0.4238], ["Si", 0.5, 0.3333, 0.4238], ["Si", 0.6667, 0.6667, 0.4238], ["Si", 0.8333, 0.0, 0.4238], ["Si", 0.6667, 0.1667, 0.4238], ["Si", 0.8333, 0.5, 0.4238], ["Si", 0.0, 0.8333, 0.4238], ["Si", 0.0, 0.3333, 0.4238], ["C", 1.0, 0.5, 0.4105], ["C", 0.1667, 0.8333, 0.4105], ["C", 0.0, 0.0, 0.4105], ["C", 0.1667, 0.3333, 0.4105], ["C", 0.3333, 0.6667, 0.4105], ["C", 0.3333, 0.1667, 0.4105], ["C", 0.5, 0.5, 0.4105], ["C", 0.6667, 0.8333, 0.4105], ["C", 0.5, 1.0, 0.4105], ["C", 0.6667, 0.3333, 0.4105], ["C", 0.8333, 0.6667, 0.4105], ["C", 0.8333, 0.1667, 0.4105], ["Si", 1.0, 0.5, 0.3701], ["Si", 0.1667, 0.8333, 0.3701], ["Si", 0.0, 0.0, 0.3701], ["Si", 0.1667, 0.3333, 0.3701], ["Si", 0.3333, 0.6667, 0.3701], ["Si", 0.3333, 0.1667, 0.3701], ["Si", 0.5, 0.5, 0.3701], ["Si", 0.6667, 0.8333, 0.3701], ["Si", 0.5, 1.0, 0.3701], ["Si", 0.6667, 0.3333, 0.3701], ["Si", 0.8333, 0.6667, 0.3701], ["Si", 0.8333, 0.1667, 0.3701], ["C", 0.1667, 0.6667, 0.3566], ["C", 0.3333, 0.0, 0.3566], ["C", 0.1667, 0.1667, 0.3566], ["C", 0.3333, 0.5, 0.3566], ["C", 0.5, 0.8333, 0.3566], ["C", 0.5, 0.3333, 0.3566], ["C", 0.6667, 0.6667, 0.3566], ["C", 0.8333, 0.0, 0.3566], ["C", 0.6667, 0.1667, 0.3566], ["C", 0.8333, 0.5, 0.3566], ["C", 0.0, 0.8333, 0.3566], ["C", 0.0, 0.3333, 0.3566], ["H", 0.1667, 0.6667, 0.3338], ["H", 0.3333, 0.0, 0.3338], ["H", 0.1667, 0.1667, 0.3338], ["H", 0.3333, 0.5, 0.3338], ["H", 0.5, 0.8333, 0.3338], ["H", 0.5, 0.3333, 0.3338], ["H", 0.6667, 0.6667, 0.3338], ["H", 0.8333, 0.0, 0.3338], ["H", 0.6667, 0.1667, 0.3338], ["H", 0.8333, 0.5, 0.3338], ["H", 0.0, 0.8333, 0.3338], ["H", 0.0, 0.3333, 0.3338], ["Si", 0.0025, 0.5015, 0.9983], ["Si", 0.1688, 0.8352, 0.9987], ["Si", 0.0011, 0.999, 0.998], ["Si", 0.1665, 0.3266, 0.9994], ["Si", 0.3303, 0.6653, 0.0006], ["Si", 0.336, 0.1669, 0.9988], ["Si", 0.499, 0.4996, 0.008], ["Si", 0.6655, 0.8361, 0.9998], ["Si", 0.5001, 0.9995, 0.9977], ["Si", 0.6692, 0.3335, 0.9973], ["Si", 0.8339, 0.665, 0.0004], ["Si", 0.8344, 0.1671, 0.997], ["C", 0.1653, 0.6667, 0.0136], ["C", 0.3342, 0.0006, 0.0129], ["C", 0.1667, 0.1625, 0.0133], ["C", 0.3306, 0.4969, 0.0139], ["C", 0.4979, 0.8318, 0.0135], ["C", 0.5023, 0.3333, 0.0132], ["C", 0.6668, 0.6678, 0.0137], ["C", 0.8345, 0.0005, 0.0125], ["C", 0.6667, 0.1664, 0.012], ["C", 0.8339, 0.4978, 0.0128], ["C", 0.9992, 0.8328, 0.0131], ["C", 0.0012, 0.3328, 0.0122], ["Si", 0.1663, 0.6674, 0.0534], ["Si", 0.3335, 0.9999, 0.053], ["Si", 0.166, 0.1651, 0.0533], ["Si", 0.3321, 0.4995, 0.0546], ["Si", 0.4997, 0.8342, 0.0534], ["Si", 0.5007, 0.3326, 0.0542], ["Si", 0.6673, 0.6677, 0.0545], ["Si", 0.8341, 0.0011, 0.0529], ["Si", 0.6674, 0.1669, 0.0525], ["Si", 0.8342, 0.4993, 0.0531], ["Si", 0.0007, 0.8338, 0.0532], ["Si", 0.9997, 0.333, 0.0527], ["C", 0.1667, 0.5, 0.0671], ["C", 0.3333, 0.8333, 0.0671], ["C", 0.1667, 1.0, 0.0671], ["C", 0.3333, 0.3333, 0.0671], ["C", 0.5, 0.6667, 0.0671], ["C", 0.5, 0.1667, 0.0671], ["C", 0.6667, 0.5, 0.0671], ["C", 0.8333, 0.8333, 0.0671], ["C", 0.6667, 1.0, 0.0671], ["C", 0.8333, 0.3333, 0.0671], ["C", 0.0, 0.6667, 0.0671], ["C", 0.0, 0.1667, 0.0671], ["Si", 0.1667, 0.5, 0.1075], ["Si", 0.3333, 0.8333, 0.1075], ["Si", 0.1667, 1.0, 0.1075], ["Si", 0.3333, 0.3333, 0.1075], ["Si", 0.5, 0.6667, 0.1075], ["Si", 0.5, 0.1667, 0.1075], ["Si", 0.6667, 0.5, 0.1075], ["Si", 0.8333, 0.8333, 0.1075], ["Si", 0.6667, 1.0, 0.1075], ["Si", 0.8333, 0.3333, 0.1075], ["Si", 0.0, 0.6667, 0.1075], ["Si", 0.0, 0.1667, 0.1075], ["C", 0.1667, 0.6667, 0.121], ["C", 0.3333, 0.0, 0.121], ["C", 0.1667, 0.1667, 0.121], ["C", 0.3333, 0.5, 0.121], ["C", 0.5, 0.8333, 0.121], ["C", 0.5, 0.3333, 0.121], ["C", 0.6667, 0.6667, 0.121], ["C", 0.8333, 0.0, 0.121], ["C", 0.6667, 0.1667, 0.121], ["C", 0.8333, 0.5, 0.121], ["C", 0.0, 0.8333, 0.121], ["C", 0.0, 0.3333, 0.121], ["Si", 0.1667, 0.6667, 0.1613], ["Si", 0.3333, 0.0, 0.1613], ["Si", 0.1667, 0.1667, 0.1613], ["Si", 0.3333, 0.5, 0.1613], ["Si", 0.5, 0.8333, 0.1613], ["Si", 0.5, 0.3333, 0.1613], ["Si", 0.6667, 0.6667, 0.1613], ["Si", 0.8333, 0.0, 0.1613], ["Si", 0.6667, 0.1667, 0.1613], ["Si", 0.8333, 0.5, 0.1613], ["Si", 0.0, 0.8333, 0.1613], ["Si", 0.0, 0.3333, 0.1613], ["C", 1.0, 0.5, 0.1746], ["C", 0.1667, 0.8333, 0.1746], ["C", 0.0, 0.0, 0.1746], ["C", 0.1667, 0.3333, 0.1746], ["C", 0.3333, 0.6667, 0.1746], ["C", 0.3333, 0.1667, 0.1746], ["C", 0.5, 0.5, 0.1746], ["C", 0.6667, 0.8333, 0.1746], ["C", 0.5, 1.0, 0.1746], ["C", 0.6667, 0.3333, 0.1746], ["C", 0.8333, 0.6667, 0.1746], ["C", 0.8333, 0.1667, 0.1746], ["Si", 1.0, 0.5, 0.215], ["Si", 0.1667, 0.8333, 0.215], ["Si", 0.0, 0.0, 0.215], ["Si", 0.1667, 0.3333, 0.215], ["Si", 0.3333, 0.6667, 0.215], ["Si", 0.3333, 0.1667, 0.215], ["Si", 0.5, 0.5, 0.215], ["Si", 0.6667, 0.8333, 0.215], ["Si", 0.5, 1.0, 0.215], ["Si", 0.6667, 0.3333, 0.215], ["Si", 0.8333, 0.6667, 0.215], ["Si", 0.8333, 0.1667, 0.215], ["C", 0.1667, 0.6667, 0.2285], ["C", 0.3333, 0.0, 0.2285], ["C", 0.1667, 0.1667, 0.2285], ["C", 0.3333, 0.5, 0.2285], ["C", 0.5, 0.8333, 0.2285], ["C", 0.5, 0.3333, 0.2285], ["C", 0.6667, 0.6667, 0.2285], ["C", 0.8333, 0.0, 0.2285], ["C", 0.6667, 0.1667, 0.2285], ["C", 0.8333, 0.5, 0.2285], ["C", 0.0, 0.8333, 0.2285], ["C", 0.0, 0.3333, 0.2285], ["H", 0.1667, 0.6667, 0.2514], ["H", 0.3333, 0.0, 0.2514], ["H", 0.1667, 0.1667, 0.2514], ["H", 0.3333, 0.5, 0.2514], ["H", 0.5, 0.8333, 0.2514], ["H", 0.5, 0.3333, 0.2514], ["H", 0.6667, 0.6667, 0.2514], ["H", 0.8333, 0.0, 0.2514], ["H", 0.6667, 0.1667, 0.2514], ["H", 0.8333, 0.5, 0.2514], ["H", 0.0, 0.8333, 0.2514], ["H", 0.0, 0.3333, 0.2514], ["O", 0.8353, 0.3162, 0.6679], ["O", 0.2492, 0.3489, 0.9081], ["In", 0.485, 0.2362, 0.8684], ["In", 0.8484, 0.5128, 0.6476], ["O", 0.8305, 0.7191, 0.8439], ["In", 0.2626, 0.8295, 0.7652], ["O", 0.1773, 0.3203, 0.965], ["Y", 0.7684, 0.3448, 0.7112], ["O", 0.422, 0.6046, 0.7218], ["O", 0.6448, 0.7944, 0.7924], ["O", 0.8359, 0.6411, 0.7284], ["Y", 0.2143, 0.4379, 0.7046], ["O", 0.2642, 0.4717, 0.7771], ["O", 0.0037, 0.5021, 0.6203], ["O", 0.9978, 0.9453, 0.6863], ["O", 0.8363, 0.1684, 0.9626], ["O", 0.8406, 0.1708, 0.621], ["O", 0.3282, 0.1738, 0.6198], ["O", 0.8187, 0.4759, 0.9154], ["Y", 0.1929, 0.6839, 0.8656], ["O", 0.4212, 0.8135, 0.6707], ["O", 0.5496, 0.29, 0.7379], ["O", 0.0082, 0.5083, 0.9633], ["O", 0.2183, 0.4755, 0.8567], ["O", 0.0775, 0.2322, 0.681], ["In", 0.4155, 0.0974, 0.7143], ["O", 0.8215, 0.728, 0.9128], ["In", 0.2318, 0.3852, 0.8186], ["In", 0.4581, 0.6592, 0.7663], ["Y", 0.6476, 0.5176, 0.9342], ["O", 0.0055, 0.0012, 0.9628], ["O", 0.4628, 0.4618, 0.8198], ["O", 0.6491, 0.8192, 0.621], ["In", 0.2223, 0.7344, 0.6506], ["O", 0.8276, 0.6685, 0.622], ["O", 0.6694, 0.9845, 0.9118], ["O", 0.3988, 0.8876, 0.8526], ["Y", 0.8116, 0.8429, 0.6526], ["Y", 0.5511, 0.3625, 0.7864], ["O", 0.0732, 0.7622, 0.8917], ["O", 0.4431, 0.8342, 0.749], ["Y", 0.5847, 0.5336, 0.7112], ["Y", 0.4253, 0.5458, 0.8858], ["O", 0.0848, 0.6268, 0.7758], ["In", 0.8276, 0.5905, 0.8781], ["In", 0.0769, 0.2568, 0.8775], ["O", 0.9538, 0.534, 0.8494], ["O", 0.2912, 0.1081, 0.889], ["In", 0.0207, 0.3394, 0.6472], ["Y", 0.6194, 0.9723, 0.8656], ["In", 0.3529, 0.9683, 0.8163], ["Y", 0.9975, 0.6889, 0.9358], ["Y", 0.923, 0.0796, 0.714], ["Y", 0.8227, 0.9186, 0.93], ["Y", 0.8122, 0.3124, 0.8333], ["Y", 0.4953, 0.3262, 0.6503], ["In", 0.0437, 0.4066, 0.7676], ["O", 0.5667, 0.7451, 0.8628], ["Y", 0.5592, 0.8529, 0.7069], ["O", 0.1661, 0.8391, 0.6209], ["In", 0.6676, 0.0913, 0.6533], ["O", 0.1661, 0.3171, 0.6209], ["O", 0.4971, 0.9869, 0.9637], ["O", 0.7504, 0.8801, 0.7317], ["O", 0.2205, 0.9146, 0.7282], ["O", 0.9867, 0.3826, 0.7248], ["O", 0.1629, 0.8338, 0.9645], ["O", 0.9722, 0.3231, 0.9055], ["O", 0.3181, 0.6455, 0.9665], ["O", 0.8209, 0.6607, 0.9661], ["O", 0.608, 0.1049, 0.7014], ["In", 0.0219, 0.7857, 0.7073], ["O", 0.0237, 0.6703, 0.6726], ["O", 0.5115, 0.0181, 0.6219], ["O", 0.5175, 0.6192, 0.9271], ["O", 0.322, 0.6664, 0.6181], ["O", 0.9842, 0.1654, 0.7593], ["O", 0.6637, 0.3398, 0.9628], ["O", 0.3484, 0.1318, 0.6762], ["O", 0.9996, 0.3232, 0.8086], ["O", 0.0056, 0.0513, 0.8998], ["O", 0.1047, 0.1626, 0.8381], ["O", 0.142, 0.8398, 0.8343], ["Y", 0.922, 0.0665, 0.8017], ["O", 0.7652, 0.9998, 0.6767], ["Y", 0.1595, 0.1159, 0.6546], ["Y", 0.0892, 0.95, 0.868], ["O", 0.3501, 0.1831, 0.9648], ["O", 0.1965, 0.5306, 0.667], ["O", 0.6621, 0.8331, 0.9656], ["O", 0.7755, 0.0841, 0.8322], ["O", 0.6725, 0.3441, 0.6208], ["Y", 0.958, 0.6719, 0.8093], ["In", 0.7854, 0.7578, 0.7606], ["In", 0.6313, 0.6776, 0.8283], ["O", 0.9447, 0.8609, 0.7901], ["O", 0.683, 0.4437, 0.6802], ["O", 0.4768, 0.1928, 0.8238], ["O", 0.7634, 0.4375, 0.8011], ["O", 0.2899, 0.659, 0.906], ["O", 0.5766, 0.4494, 0.8845], ["Y", 0.1609, 0.467, 0.9351], ["O", 0.4978, 0.4951, 0.6203], ["Y", 0.4391, 0.6185, 0.651], ["O", 0.3929, 0.4191, 0.6788], ["Y", 0.761, 0.2431, 0.9254], ["Y", 0.4738, 0.8072, 0.9368], ["Y", 0.2013, 0.155, 0.9324], ["O", 0.5882, 0.5545, 0.761], ["O", 0.6662, 0.2114, 0.8746], ["O", 0.631, 0.7018, 0.6793], ["O", 0.9918, 0.9942, 0.6213]]}, "definitions": "The barrier for holes is the channel's valence edge less the insulator's, and that for electrons is the insulator's conduction edge less the channel's. By our own rule, the glass's valence edge passes over one filled level for every 20 anions, which in oxides usually puts it 0.2 to 0.7 eV under the highest, and with nitrogen can put it further. Its conduction edge passes over up to as many empty levels that are spread over fewer than ten atoms.", "run_times": ["r²SCAN and HSE06 on the channel's crystal (8 atoms): 8 s on 16 vCPUs (Intel Xeon).", "melt, quench and vibrations of the glass with PET-MAD, 6 runs (105 atoms): 2,393 to 2,905 s each on 4 vCPUs (AMD EPYC).", "r²SCAN relaxation of the glass in the DFT code, 6 runs (105 atoms): 129 to 949 s each on 16 vCPUs (AMD EPYC, Intel Xeon).", "levels of the glass in the DFT code, once with HSE06 and twice with dielectric-dependent PBE0, 6 runs (105 atoms): 216 to 539 s each on 16 vCPUs (AMD EPYC, Intel Xeon).", "melt and quench of the insulator on the channel with PET-MAD, 10 runs (280 atoms): 913 to 1,660 s each on 16 vCPUs (AMD EPYC, Intel Xeon).", "r²SCAN relaxation of the stack in the DFT code, 10 runs (376 atoms): 301 to 794 s each on 16 vCPUs (Intel Xeon)."]}